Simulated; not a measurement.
{"formula": "MgPt5", "space_group": "Cmmm", "property": "relaxed structure and formation energy", "method": {"name": "r²SCAN", "program": "our DFT code", "known_error": "On alloys and other crystals with few anions or none in our tests, it missed measured formation enthalpies by 0.05 eV per atom and volumes by 1.5% on average. Its competing phases and elements may have used one too. Put on one zero, their energies agreed within 0.13 meV per atom in nine of ten, but about one magnetic run in fifty ended in another state."}, "notes": ["A learned potential took the relaxation's first steps, and DFT finished it. No distortion of lower symmetry was looked for, except any that an order of spins or orbitals brings, so the crystal may be unstable against one.", "The values with spin–orbit coupling rest on a further run, with no atom moved. All the others leave it out. In our tests on six compounds, our DFT code and VASP differed by 0.01 eV per atom on average in the coupling's effect on the formation energy.", "The hull is built from a list of measured and predicted phases of these elements, in the same method. Most of those were relaxed by a learned potential and then loosely by DFT, which in a few left the potential's cell as it was.", "In our tests the cohesive energies of 22 transition metals missed by 0.4 eV per atom on average, and a compound carries its elements' errors in proportion.", "The states at the Fermi level are averaged over about 0.1 eV.", "A label such as Pt1 counts that element's sites, in the structure's order.", "The formation energy is relative to hcp Mg and fcc Pt."], "structure": {"cell": {"a": 3.934, "b": 11.9, "c": 3.895}, "sites": [["Mg", "2a", 0, 0, 0], ["Pt", "2c", 0.5, 0, 0.5], ["Pt", "4i", 0, 0.3388, 0], ["Pt", "4j", 0, 0.1685, 0.5]], "relaxed_in": "r²SCAN", "before_relaxation": {"source": "a calculated one from the Alexandria database", "space_group": "Cmmm", "cell": {"a": 3.964, "b": 12.003, "c": 3.927}, "sites": [["Mg", "2a", 0, 0, 0], ["Pt", "2c", 0.5, 0, 0.5], ["Pt", "4i", 0, 0.3384, 0], ["Pt", "4j", 0, 0.1684, 0.5]]}}, "values": {"formation_energy_eV_per_atom": -0.44, "energy_above_hull_meV_per_atom": 1, "cohesive_energy_eV_per_atom": 5.46, "band_gap_eV": 0.0, "states_at_fermi_level_per_eV_per_atom": 0.74, "unenhanced_sommerfeld_coefficient_mJ_per_K2_per_mol_of_atoms": 1.74, "density_g_per_cm3": 18.21, "volume_Å3_per_atom": 15.2, "magnetic_order": "none", "formation_energy_with_spin_orbit_eV_per_atom": -0.415, "band_gap_with_spin_orbit_eV": 0.0, "states_at_fermi_level_with_spin_orbit_per_eV_per_atom": 0.77, "dimensions_of_bonding": 3, "is_polar": false, "nearest_neighbours_Å": {"Pt–Pt": 2.73, "Mg–Pt": 2.75}, "neighbours": {"Mg": "12 Pt (4 at 2.75, 4 at 2.77 and 4 at 2.80 Å) [cuboctahedron]", "Pt1": "8 Pt (4 at 2.73 and 4 at 2.81 Å) and 4 Mg at 2.77 Å [cuboctahedron]", "Pt2": "10 Pt at 2.73 to 2.89 Å and 2 Mg at 2.75 Å [cuboctahedron]", "Pt3": "10 Pt (2 at 2.76, 4 at 2.77 and 4 at 2.81 Å) and 2 Mg at 2.80 Å [cuboctahedron]"}, "shortest_distances_of_other_pairs_Å": {"Mg–Mg": 3.89}, "lowest_mixture_of_other_formulas": [{"formula": "MgPt7", "space_group": "Fm-3m", "share_of_atoms": 0.667, "formation_energy_eV_per_atom": -0.348, "structure_is_from": "the Materials Project"}, {"formula": "MgPt3", "space_group": "Pm-3m", "share_of_atoms": 0.333, "formation_energy_eV_per_atom": -0.625, "structure_is_from": "the Materials Project"}], "energy_above_that_mixture_meV_per_atom": 1}, "notes_on_the_results": {"notes": ["Learned potentials relaxed some other structures of this formula and put them higher, and DFT didn't calculate them. The nearest are in space groups R32, Cm and P-62m, and are estimated to lie about 90, 100 and 100 meV per atom higher.", "The relaxed crystal is itself among the listed phases, one from Alexandria.", "No lower state came from starting with parallel or opposed spins. The first, coarse run had moments, which died in the relaxation."]}, "run_times": {"relaxation_and_ground_state": ["The learned potential PET-MAD, first guess at the structure, which DFT may not use (6 atoms): 12 s on 4 vCPUs (Intel Xeon).", "Our DFT code, r²SCAN single point, 10 runs (6 atoms): from 4 s (324 k-points, light settings) to 27 s (324 k-points, spin-polarised, light settings) on 4 vCPUs (Intel Xeon), summing to 2.3 min.", "Our DFT code, r²SCAN single point (6 atoms, 324 k-points, spin-polarised, light settings): 3 s on one H100 GPU.", "Our DFT code, r²SCAN relaxation, 3 runs (6 atoms, 5 steps): from 16 s (400 k-points, spin-polarised) to 42 s (972 k-points) on 4 vCPUs (Intel Xeon), summing to 78 s.", "Our DFT code, r²SCAN single point with band energies (6 atoms, 480 k-points, bands at 375 k-points): 16 s on 4 vCPUs (Intel Xeon Platinum 8488C).", "Our DFT code, r²SCAN single point with density of states (6 atoms, 192 k-points, 1,536-point k-mesh for the density of states): 12 s on 4 vCPUs (Intel Xeon Platinum 8488C).", "Our DFT code, r²SCAN+SOC single point with density of states (6 atoms, 192 k-points, 1,536-point k-mesh for the density of states): 32 s on 4 vCPUs (Intel Xeon 6975P-C).", "Together these used 19 vCPU-minutes and 3 s of an H100."]}}